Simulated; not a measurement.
{"material": "amorphous SiO₂/largely crystalline HfO₂ with an oxide layer of 75% Y and 25% W", "family": "dipole layers between amorphous silica and largely crystalline hafnia", "design": {"dopant": "Y", "codopant": "W", "share": 25}, "added_cations_1e14_per_cm2": {"W": 1.81, "Y": 5.44}, "method": "Learned potentials made this structure. NEP89 quenched the two films, and PET-MAD relaxed them, and then, with every mass set to 25 u, melted the middle of the stack at 5000 K, held it at 3200 K for 4.5 ps, cooled it to 1400 K in 9 ps and then to 100 K, and relaxed it. r²SCAN at 500 eV (PAW, Γ point, dipole correction) then relaxed it for up to 12 steps, towards 0.12 eV/Å. Atoms tagged 0 stayed where the potentials put them, and those tagged 2 moved as one body. The undoped stacks' and crystalline oxides' values were calculated beforehand in the DFT code, with the same PAW files. A threshold shift is the vacuum step of a blank, which is the same stack with a layer of HfO₂, less this stack's.", "check_against_measurements": "This method missed its check: for six elements, differences between mean shifts were 0.32 V off, where 0.25 was allowed and predicting no change gives 0.44. That supports a large change's direction, and not its size. The other quantities are unchecked. No measured shift was compared for W. Measured with Y alone, in other stacks: −0.14 V for 0.1 nm of its oxide, and −0.22 V for 0.7 nm (Zheng et al., IEEE Transactions on Electron Devices, 2022).", "limits": "There is no silicon channel, gate metal or fixed charge, and the layer was put at the interface by hand. The potentials have no explicit long-range electrostatics. PET-MAD's energies favour large dipoles more than r²SCAN's do, so it probably exaggerates differences between layers. The slab's free faces can set its gap. The melt's height is fixed by an assumed volume for each oxide, which the added thickness mostly repeats.", "note": "This is one small glass. Its step scatters from glass to glass by 0.6 to 1.2 V, depending on the layer, so only the mean of many is a prediction. A state's shares are as the DFT code divides it among the atoms, and another division would give other shares.", "zero_of_the_shifts": "The blank only adds HfO₂ to HfO₂, which should shift nothing, yet its vacuum step lies 0.26 ± 0.05 V from that of the stack with no layer, for an unknown cause. So the zero of these shifts is unsure by about that much, and those from the blank were mostly more negative than the measured ones.", "threshold_shift_of_all_cells_V": {"mean": -0.401, "standard_error": 0.072, "cells": 128, "mean_from_the_stack_with_no_layer": -0.137}, "r2SCAN": {"vacuum_step_hafnia_less_silica_eV": -0.64, "slab_gap_eV": 3.657, "highest_filled_state_shares": {"Si": 0.0, "O": 0.95, "Hf": 0.04, "Y": 0.0, "W": 0.0}, "lowest_empty_state_shares": {"Si": 0.0, "O": 0.39, "Hf": 0.02, "Y": 0.04, "W": 0.55}, "threshold_shift_V": -0.753, "largest_force_left_eV_per_angstrom": 0.073, "dopants": {"W": {"effective_coordination_number": 3.99, "oxygen_bond_angstrom": 1.788, "share_of_its_oxygens_on_Si": 0.12, "share_of_its_oxygens_on_Hf": 0.12}, "Y": {"effective_coordination_number": 4.72, "oxygen_bond_angstrom": 2.243, "share_of_its_oxygens_on_Si": 0.41, "share_of_its_oxygens_on_Hf": 0.56}}, "Si_O_Si_bridges": 41, "oxygens_on_one_Si": 14, "O_O_bonds": 0}, "structure_from_the_learned_potentials": {"cell_angstrom": [10.5, 10.5, 30.0], "elements": "Si O O O O O O O O O Si Si O Si O O O O O Si O O Si Si Si O O Si O O O O O Si Si Si Si O O O Si O Si O O Si O Si O O O O O O O Si Si O O Si O Si Si O O Si O O O O O Si Hf Hf O Hf Hf O O O Hf O Hf O O O O O O O O O O O Hf Hf O O O O O O O O O O O Hf O O O Hf O Hf Hf O Hf O O Hf O Hf Hf O O Hf O O Hf O O Hf Hf O Hf O O O Hf O Hf O O Hf O O Y O O O Y O O O O O W Y O Y O Y W O O O Y", "tags": "01001000000011111010000110011010001111010101011010101011001001100001111011121212221222222221112211222112122112121211121212221112211121211112122111111111111111111111111", "positions_angstrom": [[1.001, 0.464, 6.398], [1.052, 9.14, 9.971], [0.733, 9.462, 5.771], [10.414, 1.648, 6.056], [2.874, 9.925, 11.854], [9.079, 9.995, 8.735], [3.467, 5.588, 7.61], [7.79, 6.24, 5.41], [2.524, 7.428, 5.785], [0.857, 7.606, 7.723], [3.625, 1.691, 6.861], [9.263, 5.832, 5.992], [9.275, 2.081, 12.502], [4.612, 7.961, 10.712], [8.152, 2.311, 10.263], [9.606, 5.356, 12.138], [7.9, 6.951, 10.951], [1.061, 4.887, 7.959], [0.887, 8.168, 12.398], [0.24, 6.236, 8.352], [2.949, 3.075, 7.348], [9.174, 3.035, 8.089], [0.988, 7.881, 6.12], [8.987, 5.789, 10.746], [1.865, 3.273, 10.98], [4.939, 6.402, 5.461], [7.831, 2.153, 6.032], [0.371, 8.247, 17.119], [10.386, 6.317, 9.939], [4.55, 7.909, 7.542], [4.739, 1.109, 10.678], [6.599, 3.22, 8.089], [0.977, 0.293, 8.004], [2.572, 4.368, 8.222], [9.623, 2.14, 10.916], [0.107, 10.267, 9.267], [1.934, 3.28, 17.251], [7.444, 9.363, 10.674], [10.41, 6.859, 5.4], [5.606, 8.092, 12.06], [3.802, 6.824, 6.577], [10.322, 0.768, 10.497], [9.294, 2.764, 6.466], [8.125, 4.79, 9.799], [5.089, 1.95, 6.194], [7.327, 8.193, 11.793], [2.662, 4.131, 9.828], [7.906, 3.385, 9.066], [0.251, 3.295, 10.649], [3.947, 0.714, 8.095], [3.465, 6.972, 14.343], [9.305, 6.053, 7.617], [1.376, 8.411, 15.851], [6.349, 5.993, 7.572], [2.164, 3.917, 12.438], [3.472, 0.94, 11.694], [7.565, 9.588, 9.065], [6.233, 4.165, 5.635], [3.048, 7.55, 11.048], [6.339, 5.727, 5.965], [6.504, 0.295, 8.84], [4.945, 0.281, 9.301], [1.89, 8.768, 11.303], [2.498, 0.951, 5.95], [7.126, 8.416, 8.046], [6.422, 2.822, 6.502], [9.533, 4.225, 5.74], [3.471, 6.44, 17.285], [5.441, 6.937, 9.781], [2.296, 1.739, 10.917], [4.558, 9.283, 9.794], [5.906, 7.376, 8.277], [1.923, 2.72, 20.478], [8.829, 3.014, 20.472], [2.297, 4.34, 16.028], [8.805, 7.132, 24.171], [5.412, 8.424, 20.458], [1.801, 8.386, 22.587], [5.908, 9.272, 18.657], [1.804, 0.411, 22.782], [3.554, 9.798, 23.071], [5.304, 8.386, 22.589], [6.909, 5.617, 19.521], [0.057, 5.982, 24.595], [3.554, 3.175, 24.542], [8.804, 5.659, 22.785], [0.054, 8.422, 24.544], [5.302, 3.135, 22.586], [7.05, 3.174, 24.541], [7.053, 8.424, 24.547], [3.555, 0.735, 24.595], [5.16, 2.409, 15.423], [1.641, 1.167, 19.042], [7.888, 7.121, 18.529], [3.554, 4.547, 23.071], [0.054, 9.797, 23.073], [2.899, 3.458, 18.583], [0.518, 3.664, 17.911], [0.055, 3.174, 24.54], [7.053, 0.735, 24.6], [1.804, 3.137, 22.586], [8.834, 1.628, 18.911], [10.128, 6.962, 20.223], [3.555, 5.984, 24.598], [3.583, 4.243, 20.924], [8.803, 8.386, 22.589], [5.306, 0.41, 22.781], [10.369, 0.362, 19.385], [7.053, 4.306, 21.029], [5.303, 5.661, 22.782], [6.439, 7.864, 15.82], [7.054, 9.797, 23.075], [8.68, 9.59, 18.909], [1.806, 7.131, 24.169], [5.227, 2.871, 20.428], [7.083, 7.078, 20.954], [7.466, 8.591, 17.27], [8.803, 0.41, 22.786], [3.567, 9.202, 20.607], [5.305, 1.882, 24.169], [5.4, 1.548, 18.715], [8.804, 1.882, 24.171], [5.303, 7.132, 24.171], [7.052, 5.985, 24.595], [3.607, 1.651, 20.613], [7.084, 0.526, 19.184], [7.039, 1.869, 20.692], [0.055, 0.734, 24.596], [1.805, 1.884, 24.169], [5.02, 6.694, 19.617], [0.872, 9.135, 18.392], [2.208, 6.462, 15.746], [7.052, 4.548, 23.071], [10.44, 9.532, 20.929], [0.055, 4.547, 23.07], [8.041, 8.353, 13.189], [7.028, 9.712, 20.93], [5.502, 4.279, 18.914], [8.66, 8.219, 20.459], [1.807, 5.662, 22.779], [0.047, 5.363, 19.015], [3.55, 8.425, 24.541], [8.803, 3.136, 22.587], [3.696, 5.384, 18.905], [0.47, 2.551, 14.732], [8.655, 4.555, 19.078], [3.563, 0.586, 18.279], [6.206, 10.488, 14.074], [3.752, 1.434, 13.159], [9.391, 8.561, 16.453], [9.988, 8.204, 14.215], [10.04, 10.454, 14.287], [0.452, 6.639, 17.415], [0.15, 4.251, 20.811], [1.954, 6.034, 19.624], [8.025, 1.891, 15.11], [6.011, 0.858, 15.587], [1.151, 5.912, 12.458], [2.447, 1.861, 16.603], [5.015, 8.468, 14.461], [7.172, 0.242, 16.94], [2.889, 2.713, 14.566], [9.548, 1.634, 14.243], [0.016, 1.771, 20.839], [4.611, 10.31, 16.137], [0.593, 6.268, 14.416], [1.626, 8.045, 20.372]]}, "structure_after_r2SCAN": {"cell_angstrom": [10.5, 10.5, 30.0], "elements": "Si O O O O O O O O O Si Si O Si O O O O O Si O O Si Si Si O O Si O O O O O Si Si Si Si O O O Si O Si O O Si O Si O O O O O O O Si Si O O Si O Si Si O O Si O O O O O Si Hf Hf O Hf Hf O O O Hf O Hf O O O O O O O O O O O Hf Hf O O O O O O O O O O O Hf O O O Hf O Hf Hf O Hf O O Hf O Hf Hf O O Hf O O Hf O O Hf Hf O Hf O O O Hf O Hf O O Hf O O Y O O O Y O O O O O W Y O Y O Y W O O O Y", "tags": "01001000000011111010000110011010001111010101011010101011001001100001111011121212221222222221112211222112122112121211121212221112211121211112122111111111111111111111111", "positions_angstrom": [[1.001, 0.464, 6.398], [1.067, 9.171, 9.97], [0.733, 9.462, 5.771], [10.414, 1.648, 6.056], [2.866, 10.007, 11.864], [9.079, 9.995, 8.735], [3.467, 5.588, 7.61], [7.79, 6.24, 5.41], [2.524, 7.428, 5.785], [0.857, 7.606, 7.723], [3.625, 1.691, 6.861], [9.263, 5.832, 5.992], [9.357, 2.243, 12.465], [4.616, 7.996, 10.726], [8.165, 2.318, 10.257], [9.577, 5.325, 12.136], [7.879, 6.945, 11.008], [1.061, 4.887, 7.959], [0.853, 8.269, 12.392], [0.24, 6.236, 8.352], [2.949, 3.075, 7.348], [9.174, 3.035, 8.089], [0.988, 7.881, 6.12], [8.966, 5.792, 10.75], [1.863, 3.373, 10.978], [4.939, 6.402, 5.461], [7.831, 2.153, 6.032], [0.402, 8.728, 17.109], [10.353, 6.338, 9.933], [4.55, 7.909, 7.542], [4.716, 1.149, 10.686], [6.599, 3.22, 8.089], [0.977, 0.293, 8.004], [2.572, 4.368, 8.222], [9.658, 2.199, 10.877], [0.106, 10.282, 9.272], [2.001, 3.744, 17.248], [7.467, 9.364, 10.665], [10.41, 6.859, 5.4], [5.621, 8.155, 12.06], [3.802, 6.824, 6.577], [10.33, 0.806, 10.486], [9.294, 2.764, 6.466], [8.11, 4.8, 9.789], [5.089, 1.95, 6.194], [7.331, 8.224, 11.808], [2.704, 4.17, 9.818], [7.906, 3.385, 9.066], [0.269, 3.353, 10.559], [3.947, 0.714, 8.095], [3.488, 7.377, 14.374], [9.305, 6.053, 7.617], [1.369, 8.82, 15.8], [6.349, 5.993, 7.572], [2.133, 4.068, 12.414], [3.454, 1.027, 11.729], [7.565, 9.588, 9.065], [6.233, 4.165, 5.635], [3.049, 7.613, 11.069], [6.339, 5.727, 5.965], [6.504, 0.295, 8.84], [4.943, 0.305, 9.317], [1.901, 8.831, 11.32], [2.498, 0.951, 5.95], [7.126, 8.416, 8.046], [6.422, 2.822, 6.502], [9.533, 4.225, 5.74], [3.463, 6.887, 17.29], [5.434, 6.964, 9.786], [2.282, 1.834, 10.962], [4.559, 9.31, 9.802], [5.906, 7.376, 8.277], [1.947, 3.242, 20.499], [8.852, 3.536, 20.49], [2.362, 4.726, 15.957], [8.829, 7.67, 24.186], [5.442, 8.938, 20.474], [1.825, 8.924, 22.602], [5.935, 9.794, 18.681], [1.828, 0.949, 22.796], [3.578, 10.336, 23.085], [5.328, 8.924, 22.604], [6.938, 6.143, 19.544], [0.081, 6.52, 24.609], [3.578, 3.713, 24.557], [8.828, 6.197, 22.8], [0.078, 8.96, 24.558], [5.326, 3.673, 22.6], [7.074, 3.712, 24.556], [7.077, 8.962, 24.561], [3.579, 1.273, 24.61], [5.193, 2.808, 15.303], [1.674, 1.684, 19.078], [7.919, 7.643, 18.553], [3.578, 5.085, 23.085], [0.078, 10.334, 23.088], [2.958, 3.964, 18.578], [0.597, 4.193, 17.915], [0.079, 3.711, 24.554], [7.077, 1.272, 24.615], [1.828, 3.674, 22.6], [8.857, 2.162, 18.918], [10.153, 7.492, 20.217], [3.579, 6.522, 24.612], [3.607, 4.761, 20.931], [8.827, 8.924, 22.604], [5.33, 0.948, 22.796], [10.396, 0.894, 19.388], [7.072, 4.832, 21.044], [5.327, 6.199, 22.797], [6.458, 8.298, 15.886], [7.078, 10.335, 23.09], [8.708, 10.116, 18.914], [1.83, 7.669, 24.184], [5.263, 3.396, 20.447], [7.11, 7.606, 20.972], [7.49, 9.092, 17.296], [8.827, 0.948, 22.801], [3.592, 9.749, 20.536], [5.329, 2.42, 24.184], [5.43, 2.063, 18.757], [8.828, 2.42, 24.185], [5.328, 7.67, 24.186], [7.076, 6.523, 24.61], [3.636, 2.171, 20.636], [7.115, 1.058, 19.202], [7.076, 2.392, 20.716], [0.079, 1.272, 24.611], [1.829, 2.421, 24.183], [5.036, 7.218, 19.626], [0.902, 9.65, 18.359], [2.224, 6.864, 15.754], [7.077, 5.086, 23.085], [10.466, 10.06, 20.93], [0.079, 5.085, 23.084], [8.03, 8.46, 13.201], [7.055, 10.24, 20.939], [5.539, 4.798, 18.938], [8.693, 8.752, 20.478], [1.831, 6.199, 22.794], [0.08, 5.877, 19.033], [3.574, 8.963, 24.555], [8.827, 3.674, 22.602], [3.72, 5.885, 18.938], [0.506, 2.836, 14.737], [8.688, 5.077, 19.112], [3.61, 1.011, 18.436], [6.27, 10.814, 14.078], [3.704, 1.546, 13.194], [9.404, 9.003, 16.467], [9.986, 8.488, 14.248], [9.982, 10.736, 14.332], [0.496, 7.13, 17.436], [0.191, 4.771, 20.821], [1.987, 6.554, 19.655], [8.054, 2.3, 15.056], [6.025, 1.251, 15.553], [1.035, 6.008, 12.563], [2.5, 2.294, 16.663], [5.084, 8.81, 14.45], [7.19, 0.738, 16.935], [2.949, 2.96, 14.594], [9.578, 1.936, 14.238], [0.033, 2.291, 20.849], [4.631, 10.763, 16.148], [0.556, 6.554, 14.494], [1.646, 8.567, 20.385]]}, "run_times": ["melt and quench of 2 cells with the learned potential PET-MAD, 64 runs (167 atoms): 2,083 to 6,681 s each on 4 vCPUs (AMD EPYC, Intel Xeon).", "r²SCAN relaxation, 128 runs (167 atoms): 107 to 625 s each on 16 vCPUs (AMD EPYC, Intel Xeon).", "HSE06 single point, 4 runs (167 atoms): 434 to 575 s each on 16 vCPUs (AMD EPYC)."]}